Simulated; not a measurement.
{"formula": "BaAu2GeTe4", "space_group": "I222", "property": "Seebeck coefficient against doping and temperature", "of": {"carriers": "holes"}, "method": {"name": "Boltzmann equation at a constant relaxation time, on HSE06's bands with spin–orbit coupling, as our own script fitted them to its levels and r²SCAN's", "program": "The DFT code and BoltzTraP2 26.3.1", "known_error": "In our tests on five undoped semimetals at 300 K, it had the wrong sign in two, and missed the measured coefficients by 8 to 79 μV/K, while it gave another, Fe₂VAl, a false gap of about 1 eV. In later tests with the DFT code on ScAs and WSi₂, whose bands overlap by over 1 eV, it had the right signs, and missed their small coefficients by up to 7 μV/K. Our only test on a doped crystal whose bands overlap by over 0.1 eV in r²SCAN was Cu₃SbSe₄, which is really a semiconductor, and there it missed measured coefficients by up to 370 μV/K."}, "notes": ["BoltzTraP2 interpolated the bands from 181 k-points that symmetry leaves distinct, and misses further points near the edges by about 1 meV.", "Each mass is that of one parabolic band with as many holes and the same conductivity or Seebeck coefficient. Those are of the holes alone, and count the undoped crystal's own among them.", "The values without an axis are for grains of all orientations side by side.", "While one sign of carrier conducts, the coefficient depends on how the relaxation time changes with energy, and not on its length. The second set of values has scattering in proportion to the density of states, which in doped crystals missed measurements by more, nearly always falling short, and sometimes had the wrong sign.", "The highest power factor is sought among the dopings of 10¹⁷ to 10²¹ per cm³ that give the coefficient the carriers' own sign, and leave the Fermi level within 0.5 eV of the gap.", "Doping only moves the Fermi level in the static crystal's bands, which is crude at 10²¹ per cm³. Phonon drag and polarons are left out, and whether the crystal can be so doped or so heated isn't calculated."], "caution": "Some of these results are doubtful; see the notes after them.", "values": {"net_doping_per_cm3": [1e+18, 1e+19, 1e+20, 1e+21], "seebeck_coefficient_microvolt_per_K": {"300 K": [160, 226, 47, null], "600 K": [33, 131, 101, null], "900 K": [17, 61, 131, null]}, "seebeck_coefficient_with_scattering_by_density_of_states_microvolt_per_K": {"300 K": [57, 212, 17, null], "600 K": [-21, 72, 60, null], "900 K": [-22, 10, 78, null]}, "seebeck_coefficient_by_axis_microvolt_per_K": {"a": {"300 K": [-6, 186, 60, null], "600 K": [-112, 0, 119, null], "900 K": [-105, -64, 140, null]}, "b": {"300 K": [247, 238, 46, null], "600 K": [130, 189, 98, null], "900 K": [105, 136, 132, null]}, "c": {"300 K": [143, 225, 45, null], "600 K": [10, 113, 97, null], "900 K": [-6, 38, 126, null]}}, "conductivity_over_relaxation_time_1e18_per_ohm_m_s": {"300 K": [0.19, 0.84, 7.7, null], "600 K": [1.2, 1.4, 7.3, null], "900 K": [2.6, 2.7, 7.0, null]}, "conductivity_over_relaxation_time_by_axis_1e18_per_ohm_m_s": {"a": {"300 K": [0.12, 0.37, 2.7, null], "600 K": [0.81, 0.74, 2.8, null], "900 K": [1.9, 1.7, 3.1, null]}, "b": {"300 K": [0.27, 1.3, 13, null], "600 K": [1.5, 2.1, 12, null], "900 K": [3.3, 3.7, 12, null]}, "c": {"300 K": [0.19, 0.81, 7.1, null], "600 K": [1.2, 1.4, 6.6, null], "900 K": [2.6, 2.7, 6.4, null]}}, "undoped_seebeck_coefficient_microvolt_per_K": {"300 K": 35, "600 K": 19, "900 K": 12}, "undoped_seebeck_coefficient_with_scattering_by_density_of_states_microvolt_per_K": {"300 K": -62, "600 K": -32, "900 K": -25}, "undoped_seebeck_coefficient_by_axis_microvolt_per_K": {"a": {"300 K": -127, "600 K": -123, "900 K": -109}, "b": {"300 K": 150, "600 K": 118, "900 K": 101}, "c": {"300 K": 13, "600 K": -5, "900 K": -11}}, "undoped_conductivity_over_relaxation_time_1e18_per_ohm_m_s": {"300 K": 0.17, "600 K": 1.2, "900 K": 2.6}, "undoped_conductivity_over_relaxation_time_by_axis_1e18_per_ohm_m_s": {"a": {"300 K": 0.13, "600 K": 0.84, "900 K": 1.9}, "b": {"300 K": 0.22, "600 K": 1.5, "900 K": 3.3}, "c": {"300 K": 0.18, "600 K": 1.2, "900 K": 2.6}}, "undoped_carriers_of_each_sign_per_cm3": {"300 K": 1.1e+18, "600 K": 7.3e+18, "900 K": 1.8e+19}, "fermi_level_below_the_valence_band_top_eV": {"300 K": [-0.05, 0.0, 0.14, null], "600 K": [-0.07, -0.04, 0.13, null], "900 K": [-0.08, -0.05, 0.1, null]}, "conductivity_mass_in_electron_masses": {"300 K": [0.35, 0.34, 0.36, null], "600 K": [0.35, 0.35, 0.39, null], "900 K": [0.38, 0.38, 0.42, null]}, "seebeck_mass_in_electron_masses": {"300 K": [0.62, 0.6, 0.34, null], "600 K": [0.47, 0.46, 0.4, null], "900 K": [0.43, 0.43, 0.42, null]}, "highest_power_factor_over_relaxation_time_1e10_W_per_m_K2_s": {"300 K": 5.0, "600 K": 8.0, "900 K": 13}, "doping_at_that_power_factor_per_cm3": {"300 K": 2e+19, "600 K": 6e+19, "900 K": 2e+20}, "seebeck_coefficient_at_that_power_factor_microvolt_per_K": {"300 K": 169, "600 K": 135, "900 K": 110}, "gap_of_these_bands_eV": 0.11}, "structure": {"cell": {"a": 7.24, "b": 8.276, "c": 8.766}, "sites": [["Ba", "2a", 0, 0, 0], ["Au", "4j", 0, 0.5, 0.167], ["Ge", "2c", 0, 0, 0.5], ["Te", "8k", 0.2067, 0.1847, 0.6704]], "relaxed_in": "r²SCAN+rVV10", "starting_structure": "a calculated one from the Alexandria database"}, "ground_state": {"method": "r²SCAN+rVV10", "program": "dft", "energy_above_hull_meV_per_atom": 44, "magnetic_order": "none"}, "notes_on_the_results": {"notes": ["The bands are r²SCAN's, corrected by a fit to HSE06's own levels at 60 k-points. Near the edges the fit misses a point that is left out of it by about 23 meV, on average.", "The bands have a gap of 0.11 eV, against an overlap of 0.10 eV in r²SCAN with spin–orbit coupling. A narrow gap or an overlap can change much with the method, and these results with it. HSE06 was made self-consistent on a thin k-mesh, which can widen a narrow gap by about 0.05 eV.", "Within 0.3 eV of their top, the valence bands have maxima at a point near k = (0.15, 0.01, 1) (2 valleys). Here k is in the reciprocal axes of the conventional cell. Near the valence band's top the fit misses one of HSE06's own levels by 60 meV, so a valley there may be only the fit's, and the holes' masses and coefficients may be well off. Valleys with a barrier of under 15 meV between them count as one.", "If the real crystal has a gap, even HSE06 may leave it too narrow or closed, since the structure was relaxed without one, which can move the bonds that set it.", "The undoped crystal's own electrons and holes change the coefficient by 10 μV/K or more up to 10¹⁸ per cm³ at 300 K, up to 10¹⁹ at 600 K and up to 10²⁰ at 900 K, and the second set's often at heavier doping and lower temperature too. Those values hang on the gap, and on giving electrons and holes the same relaxation time.", "The undoped values hang on the gap, and the coefficient above all on the assumption that electrons and holes have the same relaxation time. At 300, 600 and 900 K the two sets disagree even in its sign, so the bands alone don't settle it.", "A null Seebeck coefficient at one doping is where the Fermi level would lie over 0.5 eV beyond the gap, which wasn't calculated.", "The remaining notes are on the crystal's structure and ground state.", "The ground state's bands, in r²SCAN+rVV10, touch or overlap only slightly, and that functional can close a real gap."]}, "run_times": {"this_property": ["r²SCAN single point, 3 runs (8 atoms): from 10 s (45 k-points) to 28 s (7×7×7 k-mesh) on 4 vCPUs (AMD EPYC), summing to 52 s.", "r²SCAN single point with band energies, 2 runs (8 atoms, 192 k-points): 18 s (bands at 136 k-points) and 37 s (bands at 478 k-points) on 16 vCPUs (AMD EPYC).", "r²SCAN single point with band energies, 2 runs (8 atoms, 192 k-points, bands at 22 k-points): 25 to 26 s each on 4 vCPUs (AMD EPYC).", "r²SCAN+SOC single point with band energies, 6 runs (8 atoms, 6×6×6 k-mesh): from 19 s (bands at 6 k-points) to 60 s (bands at 71 k-points) on 16 vCPUs (AMD EPYC), summing to 4.6 min.", "Gaussian-process model of a hybrid's correction to the bands, 5 runs: 1 to 2 s each on 4 vCPUs (AMD EPYC), summing to 6 s.", "HSE06+SOC single point with band energies, 4 runs (8 atoms, 16 k-points, light settings): from 2.1 min (bands at 12 k-points) to 3.7 min (bands at 18 k-points) on 16 vCPUs (AMD EPYC), summing to 10 min.", "BoltzTraP2, band interpolation and Boltzmann transport (8 atoms, 6 bands, 181 irreducible k-points): 9 s on 4 vCPUs (AMD EPYC).", "BoltzTraP2, band interpolation and search for valleys (8 atoms, 6 bands, 181 irreducible k-points): 9 s on 4 vCPUs (AMD EPYC).", "Together these used 4.4 vCPU-hours."]}}